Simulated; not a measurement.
{"formula": "Na2CrSnBr6", "space_group": "P1", "property": "electric field gradients and quadrupole couplings", "method": {"name": "r²SCAN+U+rVV10 (U = 1 eV on Cr)", "program": "dft", "known_error": "In our tests on 74 crystals, none a known magnet or with a U, 83 quadrupole couplings lay typically 10% from the measured ones, but small ones can be far off, and in four salts with nearly degenerate d orbitals Fe's Mössbauer splittings were mostly 1.6 to 3 times too large."}, "notes": ["The gradients are for atoms at rest. Vzz is the tensor's principal value of largest size. A coupling is the size of eQVzz/h, for the isotope's tabulated quadrupole moment Q (Stone, IAEA, INDC(NDS)-0833, 2021). A site's number counts its element's sites in the structure's order.", "Spin–orbit coupling is left out, which can move the gradients at and beside Sn. In our tests it moved some heavy elements' by next to nothing, and Bi's in Bi₂Se₃ by over half.", "The gradients are those of the magnetic state, whose order, uneven filling of the orbitals or slight distortion can give a site a gradient or an asymmetry that the structure's symmetry forbids. Where it makes a site's atoms differ, the largest is given. An NQR line leaves out the hyperfine field of that order, which would split it.", "The remaining notes are on the crystal's structure and ground state.", "In our tests on five chlorides and bromides, the gap in r²SCAN with a U was up to 1.5 eV too narrow.", "r²SCAN+U+rVV10 can choose the wrong magnetic order, or give one to a crystal that really has none.", "With a U, an order of the d orbitals can distort a crystal far more than it really does."], "caution": "The crystal's structure or ground state is in some doubt; see the notes after the results.", "values": {"sites": {"Na1": {"Vzz_1e21_V_per_m2": 0.49, "asymmetry": 0.38, "isotope": "23Na", "quadrupole_coupling_size_MHz": 1.24, "highest_NQR_line_MHz": 0.635}, "Na2": {"Vzz_1e21_V_per_m2": 0.25, "asymmetry": 0.37, "isotope": "23Na", "quadrupole_coupling_size_MHz": 0.63, "highest_NQR_line_MHz": 0.322}, "Cr": {"Vzz_1e21_V_per_m2": -8.2, "asymmetry": 0.04, "isotope": "53Cr", "quadrupole_coupling_size_MHz": 29.7, "highest_NQR_line_MHz": 14.9}, "Sn": {"Vzz_1e21_V_per_m2": -6.92, "asymmetry": 0.06}, "Br1": {"Vzz_1e21_V_per_m2": 14.7, "asymmetry": 0.5, "Vzz_axis": "at 20° to its shortest bond (to Cr)", "isotope": "79Br", "quadrupole_coupling_size_MHz": 110, "highest_NQR_line_MHz": 57.0}, "Br2": {"Vzz_1e21_V_per_m2": 17.5, "asymmetry": 0.37, "Vzz_axis": "towards a neighbouring Sn", "isotope": "79Br", "quadrupole_coupling_size_MHz": 131, "highest_NQR_line_MHz": 66.9}, "Br3": {"Vzz_1e21_V_per_m2": 20.6, "asymmetry": 0.38, "Vzz_axis": "at 15° to its shortest bond (to Cr)", "isotope": "79Br", "quadrupole_coupling_size_MHz": 154, "highest_NQR_line_MHz": 78.7}, "Br4": {"Vzz_1e21_V_per_m2": 20.5, "asymmetry": 0.51, "Vzz_axis": "at 19° to its shortest bond (to Cr)", "isotope": "79Br", "quadrupole_coupling_size_MHz": 153, "highest_NQR_line_MHz": 79.8}, "Br5": {"Vzz_1e21_V_per_m2": 20.2, "asymmetry": 0.44, "Vzz_axis": "at 14° to its shortest bond (to Cr)", "isotope": "79Br", "quadrupole_coupling_size_MHz": 151, "highest_NQR_line_MHz": 77.9}, "Br6": {"Vzz_1e21_V_per_m2": 19.0, "asymmetry": 0.37, "Vzz_axis": "at 20° to its shortest bond (to Cr)", "isotope": "79Br", "quadrupole_coupling_size_MHz": 142, "highest_NQR_line_MHz": 72.5}}}, "structure": {"cell": {"a": 7.059, "b": 7.149, "c": 7.578, "alpha": 62.68, "beta": 89.89, "gamma": 62.63}, "sites": [["Na", "1a", 0, 0, 0], ["Na", "1a", 0.4963, 0.004, 0.4775], ["Cr", "1a", 0.695, 0.6065, 0.062], ["Sn", "1a", 0.1941, 0.601, 0.5744], ["Br", "1a", 0.072, 0.1282, 0.2929], ["Br", "1a", 0.3023, 0.1044, 0.791], ["Br", "1a", 0.4355, 0.4946, 0.2707], ["Br", "1a", 0.602, 0.4872, 0.8123], ["Br", "1a", 0.7835, 0.7593, 0.2821], ["Br", "1a", 0.8998, 0.7794, 0.8085]], "relaxed_in": "r²SCAN+U+rVV10 (U = 1 eV on Cr)", "starting_structure": "a calculated one from the Alexandria database"}, "ground_state": {"method": "r²SCAN+U+rVV10", "program": "dft", "energy_above_hull_meV_per_atom": 55, "magnetic_order": "antiferromagnetic", "kind_of_order_is_decided_in_this_method": false}, "notes_on_the_results": {"notes": ["By Löwdin's projections, Br3's p orbital along the axis of Vzz holds 1.71 electrons, and the two across it 1.91 each on average; Br4's p orbital along the axis of Vzz holds 1.70 electrons, and the two across it 1.90 each on average; Br5's p orbital along the axis of Vzz holds 1.72 electrons, and the two across it 1.91 each on average. These counts move charge from anions to cations, so they compare only between sites with like neighbours, and to about 0.03 electron. In our tests such counts followed large changes of a gradient, but not always those of about 10%.", "The remaining notes are on the crystal's structure and ground state.", "The crystal's relaxation began in space group R3 with 10 atoms in the primitive cell, and didn't keep that symmetry.", "The magnetic order is undecided, since the lowest states are too close to rank with confidence. The spins lie 7.1 Å or more apart and hardly couple, so they would be paramagnetic at all but the lowest temperatures.", "The gap depends on the order: in r²SCAN+U+rVV10 and on the same k-points, another state, with a net moment of 4.0 μB per formula unit, has a gap that is 0.43 eV narrower.", "The electrons with a U may settle in several states, and this is the lowest that a search found in this cell."]}, "run_times": {"this_property": ["r²SCAN+U+rVV10 single point with electric field gradients (20 atoms, 72 k-points, spin-polarised): 66 s on 16 vCPUs (Intel Xeon).", "r²SCAN+U+rVV10 single point (20 atoms, 72 k-points, spin-polarised): 1.8 min on 16 vCPUs (Intel Xeon).", "Together these used 46 vCPU-minutes."]}}